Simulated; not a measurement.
{"formula": "KTlCl4", "space_group": "I4_1/a", "property": "refractive index and optical absorption", "method": {"name": "r²SCAN+rVV10 by independent particles, moved to HSE06's gap, without excitons, local fields, phonons or spin–orbit coupling", "program": "dft", "known_error": "In our tests on 54 crystals with direct gaps over 1.2 eV, it missed the refractive index measured below the gap by 3% on average, while Abbe numbers were about a quarter too high, and absorption near the edge was often only half the measured."}, "notes": ["The onsets share the error of HSE06's gap. In our tests on 150 semiconductors to which it gave 1 to 4 eV, HSE06 missed the measured gap by 0.3 eV on average, and was up to about 1 eV too narrow in ionic ones.", "The remaining notes are on the crystal's structure and ground state.", "The gap of a halide in r²SCAN+rVV10 is typically 25 to 35% too narrow, by our tests."], "caution": "The crystal's structure or ground state is in some doubt; see the notes after the results.", "structure": {"origin_choice": 2, "cell": {"a": 6.888, "c": 14.901}, "sites": [["K", "4a", 0, 0.25, 0.125], ["Tl", "4b", 0, 0.25, 0.625], ["Cl", "16f", 0.1733, 0.0037, 0.7138]], "relaxed_in": "r²SCAN+rVV10", "starting_structure": "a measured one from the Crystallography Open Database"}, "values": {"refractive_index_at_long_wavelengths": 1.79, "electronic_permittivity": 3.21, "refractive_index_at_589_nm": 1.85, "refractive_index_at_589_nm_by_polarisation": {"across c": 1.86, "along c": 1.82}, "birefringence_at_long_wavelengths": 0.034, "birefringence_at_589_nm": 0.039, "abbe_number": 19, "onset_of_direct_absorption_at_1_per_μm_eV": 3.67, "onset_above_band_gap_eV": 0.02, "onset_of_direct_absorption_at_10_per_μm_eV": 4.06, "direct_absorption_at_589_nm_per_μm": 0, "efficiency_of_an_ideal_solar_cell_0.5_μm_thick_by_direct_absorption_percent": 0.6}, "ground_state": {"method": "r²SCAN+rVV10", "program": "dft", "energy_above_hull_meV_per_atom": 0, "magnetic_order": "none"}, "notes_on_the_results": {"notes": ["Every transition is moved up by 0.92 eV, which makes the least direct gap 3.65 eV, as in HSE06. That is also its band gap.", "The transition across r²SCAN+rVV10's least direct gap, at Γ, is allowed: its Kane energy 2|p|²/m is 1.19 eV, as a mean over polarisations (1.8 across c and 0.00 along c). That is summed over the 2 transitions within about 0.03 eV of the lowest.", "The polarisations' onsets lie close together: their spread, from where one reaches 1 per μm to where all do, is 0.07 eV.", "Up to 11 eV, the mean ε₂, smoothed, has peaks of 2.6 at 4.7 eV, 2.8 at 5.9 eV and 4.6 at 9.4 eV.", "The remaining notes are on the crystal's structure and ground state.", "Only estimates put some other structures of this formula higher, so one may still be lower. They rest on stored DFT results in the DFT code's r²SCAN, shifted by a fit to the scale of the DFT code's r²SCAN+rVV10. Only the shift depends on structures that a learned potential relaxed."]}, "run_times": {"this_property": ["HSE06 single point with band energies (12 atoms, 32 k-points, bands at 2 k-points): 24 s on 16 vCPUs (AMD EPYC).", "r²SCAN+rVV10 single point with independent-particle optics, 2 runs (12 atoms, 4×4×4 k-mesh): 29 s (1 k-point for the optics, 27 empty bands) and 2.8 min (63 empty bands) on 4 vCPUs (AMD EPYC).", "Together these used 20 vCPU-minutes."]}}